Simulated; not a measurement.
{"formula": "FePd2Au", "space_group": "P4/mmm", "property": "Bader charges", "method": {"name": "r²SCAN, with Bader's analysis of the density", "program": "our DFT code", "known_error": "In our tests on over 100 crystals, our DFT code's and VASP's mean charges of an element differed by 0.01 e in the median, and by about 0.3 e at most, in perchlorates, where our DFT code's match a calculation with all the electrons."}, "notes": ["A Bader charge is not an oxidation state: in a salt it's usually smaller, and in an alloy it also counts how the atoms share the space.", "Our own script averages the atoms' charges, and gives any maximum of the density on a bond between two like atoms of a non-metal or metalloid to those atoms.", "Electrons between the atoms, as in an electride, count as an atom's unless the density has a maximum there.", "The values leave out spin–orbit coupling.", "The remaining notes are on the crystal's structure and ground state.", "r²SCAN puts the magnetic metals Cr, Fe and Co too low in energy beside many of their compounds, so one that has been made can seem unstable, most of all where that element is among its competing phases.", "r²SCAN can give a metal moments that are too large, or that the real one lacks, and can choose the wrong order."], "structure": {"cell": {"a": 3.984, "c": 3.791}, "sites": [["Fe", "1a", 0, 0, 0], ["Pd", "2e", 0, 0.5, 0.5], ["Au", "1c", 0.5, 0.5, 0]], "relaxed_in": "r²SCAN", "starting_structure": "a calculated one from the Alexandria database"}, "values": {"mean_charges_e": {"Fe": 0.87, "Pd": -0.22, "Au": -0.43}, "mean_basin_volumes_Å3": {"Fe": 10.9, "Pd": 15.7, "Au": 17.9}}, "ground_state": {"method": "r²SCAN", "program": "our DFT code", "energy_above_hull_meV_per_atom": 23, "magnetic_order": "antiferromagnetic"}, "notes_on_the_results": {"notes": ["The remaining notes are on the crystal's structure and ground state.", "The crystal lies 23 meV per atom above another structure of this formula, one from OQMD in space group P4/mmm too but with its atoms arranged differently."]}, "run_times": {"this_property": ["Our DFT code, r²SCAN single point with Bader charges (8 atoms, 1,728 k-points, spin-polarised): 41 s on 16 vCPUs (AMD EPYC)."]}}